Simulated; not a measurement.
{"formula": "CuTiF6", "space_group": "I4/mmm", "property": "band gap", "method": {"name": "HSE06, without phonons or spin–orbit coupling", "program": "dft", "known_error": "In our tests on 44 magnetic insulators of 3d metals, HSE06 missed the measured gap, mostly an edge of absorption, by 0.7 eV on average, and was usually too wide."}, "notes": ["The least direct gap is taken within one spin.", "HSE06's band edges were sought on its k-mesh, at points where the ground state's bands lie at or near their edges, and where its own levels pointed to a narrower gap. So a place that symmetry doesn't fix is usually taken from those bands, and is only rough.", "Excitations within a partly filled d shell can absorb light far below this gap.", "Coordinates of k are in the reciprocal axes of the conventional cell.", "The remaining notes are on the crystal's structure and ground state.", "r²SCAN can choose the wrong magnetic order, or give one to a crystal that really has none."], "caution": "The crystal's structure or ground state is in some doubt; see the notes after the results.", "structure": {"cell": {"a": 5.374, "c": 8.073}, "sites": [["Cu", "2a", 0, 0, 0], ["Ti", "2b", 0, 0, 0.5], ["F", "4e", 0, 0, 0.2725], ["F", "8h", 0.2518, 0.2518, 0]], "relaxed_in": "r²SCAN", "starting_structure": "a calculated one from the Alexandria database"}, "values": {"band_gap_eV": 4.2, "gap_type": "indirect", "valence_top_at": "zone-boundary point k = (0.5, 0, 0.5)", "conduction_bottom_at": "Γ", "least_direct_gap_eV": 4.34, "least_direct_gap_at": "near k = (0, 0, 0.55)", "sizes_of_the_largest_moments_within_atomic_spheres_μB": {"Cu": 0.86}}, "ground_state": {"method": "r²SCAN", "program": "dft", "energy_above_hull_meV_per_atom": 13, "band_gap_eV": 0.75, "magnetic_order": "ferromagnetic", "kind_of_order_is_decided_in_this_method": false}, "notes_on_the_results": {"notes": ["Both edges belong to the minority spin.", "The remaining notes are on the crystal's structure and ground state.", "The crystal's relaxation began in space group Fm-3m with 8 atoms in the primitive cell, and didn't keep that symmetry.", "The crystal lies 13 meV per atom above another structure of this formula, one from the Materials Project in space group P-1.", "The magnetic order is undecided, since the lowest states are too close to rank with confidence."]}, "run_times": {"this_property": ["HSE06 single point with band energies (8 atoms, 75 k-points, bands at 6 k-points, spin-polarised): 28 s on 16 vCPUs (AMD EPYC)."]}}